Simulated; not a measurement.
{"formula": "CoRuS4", "space_group": "P2_1/c", "property": "magnetic ground state among collinear orders", "method": {"name": "r²SCAN", "program": "dft", "known_error": "On metals of V to Ni other than oxides and halides in our tests, it told rightly whether a magnet has a net moment or is an antiferromagnet in 82 of 96, made strong magnets' net moments 14% too large on average, and gave moments to 13 of 22 that have no magnetic order. Its competing phases and elements may have used one too. Put on one zero, their energies agreed within 0.13 meV per atom in nine of ten, but about one magnetic run in fifty ended in another state."}, "notes": ["The moments are spins alone, and a site's is that within a sphere whose radius is about 0.4 of its atom's shortest bond.", "The polarisation is averaged over about 0.1 eV.", "Without a U, r²SCAN can turn an insulating sulfide or selenide with moments into a metal, as r²SCAN did GaV₄S₈ in our tests, though most such metals had no gap in HSE06 either.", "r²SCAN can give a metal moments that are too large, or that the real one lacks, and can choose the wrong order."], "caution": "Some of these results are doubtful; see the notes after them.", "structure": {"cell": {"a": 5.559, "b": 5.601, "c": 5.617, "beta": 90.64}, "sites": [["Co", "2a", 0, 0, 0], ["Ru", "2d", 0.5, 0, 0.5], ["S", "4e", 0.1077, 0.1111, 0.6082], ["S", "4e", 0.3866, 0.6097, 0.6098]], "relaxed_in": "r²SCAN", "starting_structure": "a calculated one from the Materials Project"}, "values": {"magnetic_order": "ferromagnetic", "kind_of_order_is_decided_in_this_method": true, "net_moment_μB_per_formula_unit": 1.0, "magnetisation_T": 0.13, "site_moments_μB": {"Co": 1.15, "Ru": -0.09}, "spin_polarisation_at_fermi_level_percent": 100, "whole_band_gap_of_the_insulating_spin_eV": 1.31, "list_of_orders": [{"order": "parallel spins", "energy_meV_per_magnetic_atom": 0}, {"order": "spins opposed in none of the Co–Co pairs at 3.97 Å, half at 5.56 Å and none at 5.60 Å", "energy_meV_per_magnetic_atom": 9.8}, {"order": "spins opposed in none of the Co–Co pairs at 3.97 Å, all at 5.56 Å and none at 5.60 Å", "energy_meV_per_magnetic_atom": 25}, {"order": "spins opposed in half of the Co–Co pairs at 3.97 Å, none at 5.56 Å and all at 5.60 Å", "energy_meV_per_magnetic_atom": 67}, {"order": "spins opposed in all of the Co–Co pairs at 3.97 Å, none at 5.56 Å and none at 5.60 Å", "energy_meV_per_magnetic_atom": 86}]}, "ground_state": {"method": "r²SCAN", "program": "dft", "energy_above_hull_meV_per_atom": 15}, "notes_on_the_results": {"notes": ["By their coarse meshes of k-points, the list's energies can be several meV off.", "This is the lowest state found from 17 collinear starts. The list's distances and energies, per Co, are from rougher runs with fewer k-points, on the structure relaxed from parallel spins. With the two compared states relaxed and with the full k-points, the best other state of short period (spins opposed in none of the pairs at 3.97 Å, all at 5.56 Å and none at 5.60 Å) lies 26 meV per Co higher. An order that turns over less often, as with two layers up and two down, or unevenly, as with one spin in four, lies closer to parallel spins, at +11.1 meV per Co with the full k-points, but isn't counted as the best other state. The list leaves out further states, from +74 up.", "It is a half-metal, with its gap in the minority spin."]}}